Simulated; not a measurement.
{"material": "amorphous SiO₂/largely crystalline HfO₂ with an oxide layer of Gd, at 10.9×10¹⁴ cations/cm²", "family": "thinner and thicker dipole layers between amorphous silica and largely crystalline hafnia", "design": {"dopant": "Gd", "codopant": null, "share": 50, "cations": 12}, "added_cations_1e14_per_cm2": {"Gd": 10.88}, "method": "Learned potentials made this structure. NEP89 quenched the two films, and PET-MAD relaxed them, and then, with every mass set to 25 u, melted the middle of the stack at 5000 K, held it at 3200 K for 4.5 ps, cooled it to 1400 K in 9 ps and then to 100 K, and relaxed it. r²SCAN in VASP at 420 eV (PAW, Γ point, dipole correction) then relaxed it for up to 12 steps, towards 0.12 eV/Å. Atoms tagged 0 stayed where the potentials put them, and those tagged 2 moved as one body. A threshold shift is the vacuum step of a blank, which is the same stack with a layer of HfO₂, less this stack's. The learned potential is poor for open 4f shells, so it melted Y in place of Gd, and only the DFT relaxation tells the two apart. There Gd is trivalent, with its 4f electrons held in the core, so their levels are left out of the gap. Our DFT code has no PAW file of Eu, Gd or Yb with 4f in the core, so VASP calculated these cells. The undoped ones are our DFT code's. The blank's layer has as many cations as this one. What HSE06 adds to the blank is taken from a blank with eight. No cell was tested for whether bonds still join the silica to the hafnia.", "check_against_measurements": "At this dose the method failed its check. With La, Al and Y, mean shifts from the blank were 0.37 V off, where predicting no shift gives 0.29, though the three came out in the measured order. From the stack with no layer, which wasn't the check's zero, they were 0.20 V off. The measured values were interpolated or scaled from other doses, and the other elements and quantities are unchecked at this one. Measured with Gd alone, in other stacks: about −0.35 V from a cap of unknown dose, though +0.11 V without the gate's silicon overlayer (Caraveo-Frescas et al., Applied Physics Letters, 2012).", "limits": "There is no silicon channel, gate metal or fixed charge, and the layer was put at the interface by hand. The potentials have no explicit long-range electrostatics. PET-MAD's energies favour large dipoles more than r²SCAN's do, so it probably exaggerates differences between layers. The slab's free faces can set its gap. The melt's height is fixed by an assumed volume for each oxide, which the added thickness mostly repeats.", "note": "This is one small glass. Its step scatters from glass to glass by 0.6 to 1.2 V, depending on the layer, so only the mean of many is a prediction. A state's shares are of its weight inside VASP's PAW spheres, and another division would give other shares.", "zero_of_the_shifts": "The blank only adds HfO₂ to HfO₂, which should shift nothing, yet its vacuum step lies 0.41 ± 0.05 V from that of the stack with no layer, for an unknown cause. So the zero of these shifts is unsure by about that much, and those from the blank were mostly more negative than the measured ones.", "threshold_shift_of_all_cells_V": {"mean": -0.701, "standard_error": 0.078, "cells": 128, "mean_from_the_stack_with_no_layer": -0.291}, "r2SCAN": {"vacuum_step_hafnia_less_silica_eV": -1.532, "slab_gap_eV": 4.118, "highest_filled_state_shares": {"O": 0.96, "Si": 0.0, "Hf": 0.02, "Gd": 0.02}, "lowest_empty_state_shares": {"O": 0.15, "Si": 0.0, "Hf": 0.85, "Gd": 0.0}, "threshold_shift_V": -0.297, "largest_force_left_eV_per_angstrom": 0.502, "dopants": {"Gd": {"effective_coordination_number": 5.74, "oxygen_bond_angstrom": 2.321, "share_of_its_oxygens_on_Si": 0.49, "share_of_its_oxygens_on_Hf": 0.57}}, "Si_O_Si_bridges": 38, "oxygens_on_one_Si": 20, "O_O_bonds": 0}, "structure_from_the_learned_potentials": {"cell_angstrom": [10.5, 10.5, 31.0], "elements": "O Si O O O O Si O O O Si O O O Si O O Si O Si O Si O O O Si O Si Si O Si Si O O O O Si O O O O O Si O O O O O Si Si Si Si O O O O O O O O Si O O Si Si Si O O Si O Si O O Hf O Hf Hf Hf Hf O Hf O Hf Hf O O Hf O Hf O Hf O Hf O O Hf O O O Hf O Hf O O O O O O O O O O Hf O O O O O O O O O O O Hf Hf Hf O Hf O O Hf O O O O Hf O Hf O Hf O O O O O Gd O O Gd O Gd O Gd O O Gd O O O Gd O O Gd Gd Gd O O O Gd O Gd Gd O", "tags": "010100001001101001000101011101000010001111011110110101011011111010010011112211221221121212112222111112212221122121222111122212211112121112222121111111111111111111111111111111", "positions_angstrom": [[2.121, 7.28, 5.482], [7.206, 8.858, 9.958], [10.264, 1.556, 8.218], [6.018, 4.427, 13.961], [2.691, 8.242, 7.972], [8.355, 8.876, 7.037], [4.831, 10.38, 6.366], [0.05, 10.174, 6.257], [7.974, 2.557, 11.814], [6.27, 8.581, 8.605], [0.687, 0.964, 6.994], [2.599, 9.153, 11.824], [1.488, 2.631, 10.14], [10.127, 7.461, 5.854], [1.316, 8.126, 11.614], [0.096, 8.623, 8.269], [5.405, 4.219, 6.632], [5.739, 4.976, 10.298], [1.073, 3.748, 7.822], [0.381, 2.865, 8.977], [3.674, 9.359, 5.788], [8.351, 3.726, 10.794], [3.021, 3.514, 5.959], [0.416, 9.012, 15.282], [0.8, 4.905, 5.499], [6.738, 9.256, 15.79], [1.187, 3.706, 15.568], [5.661, 1.391, 17.136], [0.868, 6.426, 6.066], [6.192, 6.263, 11.183], [1.425, 3.586, 6.247], [3.498, 0.993, 8.589], [4.831, 1.484, 5.892], [4.603, 10.494, 7.959], [8.376, 10.044, 10.112], [6.742, 6.724, 6.875], [9.913, 8.779, 6.807], [4.023, 2.496, 8.191], [3.405, 0.612, 10.146], [0.518, 3.268, 12.579], [5.169, 1.932, 15.709], [6.97, 4.001, 9.948], [6.857, 8.356, 7.119], [3.331, 4.232, 13.651], [1.054, 7.077, 12.819], [9.59, 3.528, 9.749], [8.166, 7.529, 10.233], [1.055, 6.288, 7.685], [4.701, 4.9, 13.035], [7.756, 6.587, 11.492], [1.317, 7.613, 8.575], [1.777, 9.734, 15.842], [0.813, 2.128, 5.844], [10.391, 8.956, 11.666], [2.126, 0.716, 7.736], [4.454, 1.13, 18.212], [2.22, 1.305, 12.347], [6.137, 9.443, 6.123], [10.358, 1.01, 11.193], [1.459, 7.391, 10.17], [3.258, 0.204, 11.711], [8.621, 5.204, 11.548], [4.574, 6.473, 13.516], [5.452, 5.758, 7.246], [9.381, 10.256, 11.383], [3.242, 7.932, 6.454], [4.287, 6.706, 6.639], [6.139, 9.146, 11.091], [4.372, 2.923, 6.648], [5.309, 5.519, 8.852], [0.99, 2.097, 11.611], [8.636, 10.274, 12.827], [4.526, 2.198, 21.226], [9.364, 2.819, 21.372], [2.587, 3.402, 23.496], [4.338, 4.816, 23.982], [4.336, 5.738, 19.867], [1.846, 4.313, 17.536], [4.337, 10.063, 23.996], [6.092, 5.928, 23.702], [6.326, 8.754, 21.389], [9.586, 3.398, 23.5], [0.837, 4.813, 23.982], [2.278, 8.527, 21.418], [2.619, 9.698, 19.713], [2.587, 0.676, 23.7], [9.658, 9.036, 21.336], [4.336, 8.689, 25.468], [0.874, 0.652, 19.076], [7.833, 3.44, 25.455], [4.135, 0.542, 20.12], [7.948, 4.537, 21.887], [9.588, 2.147, 25.084], [2.587, 8.65, 23.512], [4.334, 3.444, 25.453], [0.838, 10.061, 23.996], [9.254, 3.817, 19.674], [5.681, 7.224, 20.303], [2.184, 1.634, 20.385], [7.96, 4.394, 15.012], [6.838, 2.262, 17.939], [7.839, 4.814, 23.986], [0.837, 6.248, 25.513], [7.897, 10.015, 21.878], [4.338, 1.005, 25.512], [6.084, 3.403, 23.498], [6.085, 8.651, 23.512], [0.706, 4.096, 21.684], [6.068, 4.493, 19.606], [0.838, 1.004, 25.514], [0.84, 3.442, 25.453], [9.864, 1.14, 20.407], [2.588, 7.395, 25.092], [4.291, 4.719, 21.77], [7.843, 6.247, 25.516], [9.587, 0.67, 23.705], [6.09, 0.676, 23.702], [9.037, 3.833, 16.726], [6.341, 9.819, 14.341], [8.334, 2.452, 14.67], [0.909, 9.949, 21.957], [9.589, 5.926, 23.698], [9.586, 8.647, 23.511], [4.337, 6.249, 25.512], [6.135, 3.469, 21.361], [7.836, 10.061, 23.998], [6.088, 2.152, 25.083], [6.788, 5.146, 16.603], [2.599, 3.354, 21.256], [7.48, 2.102, 20.944], [10.437, 9.249, 19.498], [2.588, 2.152, 25.082], [4.26, 9.596, 21.828], [2.586, 5.928, 23.697], [2.816, 4.318, 19.487], [2.915, 7.083, 20.21], [7.808, 4.185, 18.244], [7.838, 1.002, 25.518], [9.589, 7.394, 25.092], [0.838, 8.689, 25.468], [6.089, 7.397, 25.093], [4.439, 6.527, 17.978], [7.833, 8.688, 25.469], [5.928, 7.911, 16.206], [6.494, 10.469, 16.892], [7.667, 7.401, 12.88], [10.221, 2.045, 16.089], [8.305, 8.79, 15.717], [0.485, 7.412, 21.402], [7.861, 0.578, 19.164], [8.411, 6.076, 18.702], [2.652, 7.93, 18.044], [8.174, 7.598, 21.216], [5.356, 8.516, 12.879], [1.799, 0.79, 15.352], [3.55, 4.222, 16.574], [9.756, 8.875, 17.401], [9.59, 0.597, 17.662], [1.393, 9.804, 17.472], [9.393, 5.643, 14.439], [6.698, 7.316, 18.286], [3.028, 8.72, 15.914], [4.705, 4.398, 11.446], [9.438, 5.926, 20.693], [3.185, 2.528, 15.041], [0.912, 4.981, 13.713], [1.071, 2.404, 17.95], [4.569, 0.204, 12.613], [7.942, 8.961, 18.607], [9.476, 8.163, 13.844], [1.344, 6.236, 17.627], [7.081, 1.276, 13.293], [4.86, 5.882, 15.83], [5.946, 10.149, 19.976]]}, "structure_after_r2SCAN": {"cell_angstrom": [10.5, 10.5, 31.0], "elements": "O Si O O O O Si O O O Si O O O Si O O Si O Si O Si O O O Si O Si Si O Si Si O O O O Si O O O O O Si O O O O O Si Si Si Si O O O O O O O O Si O O Si Si Si O O Si O Si O O Hf O Hf Hf Hf Hf O Hf O Hf Hf O O Hf O Hf O Hf O Hf O O Hf O O O Hf O Hf O O O O O O O O O O Hf O O O O O O O O O O O Hf Hf Hf O Hf O O Hf O O O O Hf O Hf O Hf O O O O O Gd O O Gd O Gd O Gd O O Gd O O O Gd O O Gd Gd Gd O O O Gd O Gd Gd O", "tags": "010100001001101001000101011101000010001111011110110101011011111010010011112211221221121212112222111112212221122121222111122212211112121112222121111111111111111111111111111111", "positions_angstrom": [[2.121, 7.28, 5.482], [7.017, 8.688, 10.089], [10.264, 1.556, 8.218], [6.176, 4.116, 13.57], [2.691, 8.242, 7.972], [8.355, 8.876, 7.037], [4.831, 10.38, 6.366], [0.05, 10.174, 6.257], [7.868, 2.241, 11.564], [6.27, 8.581, 8.605], [0.687, 0.964, 6.994], [2.664, 9.132, 11.794], [1.467, 2.561, 10.13], [10.127, 7.461, 5.854], [1.389, 8.075, 11.564], [0.096, 8.623, 8.269], [5.405, 4.219, 6.632], [5.698, 4.67, 10.133], [1.073, 3.748, 7.822], [0.381, 2.865, 8.977], [3.674, 9.359, 5.788], [8.282, 3.507, 10.694], [3.021, 3.514, 5.959], [0.476, 8.63, 14.961], [0.8, 4.905, 5.499], [6.79, 8.847, 15.587], [1.549, 3.231, 15.204], [6.038, 1.092, 16.681], [0.868, 6.426, 6.066], [6.011, 5.808, 11.28], [1.425, 3.586, 6.247], [3.498, 0.993, 8.589], [4.831, 1.484, 5.892], [4.603, 10.494, 7.959], [8.238, 9.819, 10.246], [6.742, 6.724, 6.875], [9.913, 8.779, 6.807], [4.023, 2.496, 8.191], [3.46, 0.614, 10.148], [0.439, 3.199, 12.534], [5.639, 1.437, 15.149], [7.003, 3.838, 9.709], [6.857, 8.356, 7.119], [3.538, 3.82, 13.396], [1.208, 6.982, 12.718], [9.606, 3.519, 9.743], [7.893, 7.287, 10.381], [1.055, 6.288, 7.685], [4.825, 4.584, 12.681], [7.532, 6.272, 11.601], [1.317, 7.613, 8.575], [1.903, 9.382, 15.245], [0.813, 2.128, 5.844], [10.432, 8.83, 11.555], [2.126, 0.716, 7.736], [4.824, 0.883, 17.739], [2.13, 1.239, 12.293], [6.137, 9.443, 6.123], [10.3, 0.888, 11.146], [1.556, 7.347, 10.134], [3.245, 0.215, 11.69], [8.431, 4.899, 11.633], [4.467, 6.082, 13.33], [5.452, 5.758, 7.246], [9.36, 10.104, 11.398], [3.242, 7.932, 6.454], [4.287, 6.706, 6.639], [5.89, 8.887, 11.199], [4.372, 2.923, 6.648], [5.309, 5.519, 8.852], [0.89, 2.019, 11.568], [8.71, 10.06, 12.875], [4.868, 1.806, 20.698], [9.719, 2.314, 20.849], [2.907, 2.923, 22.925], [4.657, 4.337, 23.411], [4.668, 5.34, 19.422], [2.327, 3.75, 17.031], [4.657, 9.584, 23.424], [6.411, 5.449, 23.13], [6.68, 8.332, 20.846], [9.906, 2.919, 22.929], [1.157, 4.334, 23.411], [2.525, 8.138, 20.763], [3.076, 9.335, 19.098], [2.907, 0.197, 23.128], [9.911, 8.515, 20.711], [4.656, 8.21, 24.896], [1.284, 0.18, 18.576], [8.153, 2.962, 24.883], [4.498, 0.143, 19.629], [8.277, 4.042, 21.368], [9.908, 1.668, 24.513], [2.906, 8.171, 22.941], [4.654, 2.965, 24.882], [1.158, 9.582, 23.424], [9.588, 3.322, 19.161], [6.004, 6.826, 19.781], [2.522, 1.189, 19.914], [8.289, 4.172, 14.573], [7.236, 1.966, 17.415], [8.159, 4.335, 23.414], [1.157, 5.769, 24.942], [8.233, 9.576, 21.335], [4.658, 0.526, 24.941], [6.404, 2.924, 22.927], [6.405, 8.172, 22.941], [1.032, 3.631, 21.167], [6.474, 4.133, 19.137], [1.158, 0.525, 24.942], [1.16, 2.963, 24.881], [10.224, 0.648, 19.877], [2.907, 6.916, 24.52], [4.643, 4.282, 21.254], [8.163, 5.768, 24.944], [9.907, 0.192, 23.133], [6.409, 0.197, 23.13], [9.41, 3.588, 16.249], [6.457, 9.388, 14.131], [8.519, 2.232, 14.332], [1.167, 9.492, 21.402], [9.908, 5.447, 23.126], [9.905, 8.168, 22.939], [4.657, 5.77, 24.94], [6.486, 3.039, 20.827], [8.156, 9.582, 23.426], [6.408, 1.673, 24.511], [7.158, 4.858, 16.16], [2.95, 2.897, 20.745], [7.829, 1.653, 20.478], [11.129, 8.675, 19.05], [2.908, 1.673, 24.51], [4.579, 9.193, 21.282], [2.906, 5.449, 23.126], [3.147, 3.921, 19.024], [3.258, 6.738, 19.523], [8.209, 3.832, 17.775], [8.158, 0.523, 24.946], [9.909, 6.915, 24.52], [1.157, 8.21, 24.896], [6.409, 6.918, 24.522], [4.944, 5.898, 17.549], [8.152, 8.209, 24.897], [5.684, 7.742, 16.1], [6.851, 10.111, 16.639], [7.499, 6.954, 13.039], [10.436, 1.656, 15.654], [8.247, 8.096, 15.756], [0.836, 6.935, 20.922], [8.193, 0.197, 18.727], [8.898, 5.705, 18.213], [3.367, 7.604, 17.338], [8.47, 7.058, 20.892], [4.847, 8.305, 13.045], [1.761, 0.439, 14.836], [4.014, 3.382, 16.202], [10.157, 8.307, 17.115], [9.986, 0.036, 17.247], [1.876, 9.318, 16.9], [9.727, 5.495, 14.232], [7.125, 6.906, 17.823], [3.243, 8.6, 14.851], [4.634, 3.933, 11.134], [9.816, 5.429, 20.314], [3.478, 1.866, 14.438], [1.312, 4.84, 13.624], [1.414, 1.929, 17.518], [4.448, 0.376, 12.749], [8.5, 8.508, 18.702], [9.482, 7.764, 13.626], [2.256, 5.757, 16.662], [7.006, 1.032, 13.218], [5.068, 5.178, 15.46], [6.251, 9.711, 19.429]]}, "run_times": ["melt and quench of 2 cells with the learned potential PET-MAD, 64 runs (174 atoms): 2,160 to 6,438 s each on 4 vCPUs (AMD EPYC, Intel Xeon).", "r²SCAN relaxation in VASP, 128 runs (174 atoms): 1,332 to 7,507 s each on 16 vCPUs (AMD EPYC, Intel Xeon).", "HSE06 single point in VASP, 4 runs (174 atoms): 1,498 to 1,744 s each on 16 vCPUs (AMD EPYC)."]}